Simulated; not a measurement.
{"formula": "HgAs2S4", "space_group": "C2/m", "property": "one free layer's structure and bands, and the energy to peel it off the crystal", "method": {"name": "r²SCAN+rVV10, with HSE06 for the gap that is marked so", "program": "dft", "known_error": "In our tests its exfoliation energies lay within the wide scatter of measurements for three crystals and 35% under the one measurement for a fourth, the gaps of 11 monolayers were on average a fifth narrower than tunnelling spectra give on a substrate (which itself narrows them), and the ionisation energies of three dichalcogenides were within 0.15 eV of the usual values on a substrate, so that with the narrow gaps their affinities came out 0.4 to 0.6 eV too large, while wide-gap BN's ionisation energy was 1.5 eV too small. Those tests were all without HSE06."}, "notes": ["Here k is in the reciprocal vectors of the layer's cell.", "The layer's other figures leave out spin–orbit coupling.", "The shortest contact between the crystal's layers is S–S.", "The layer was relaxed with about 14 Å of vacuum between its images, keeping its symmetry, and wasn't tested for distortions or unstable vibrations. Its cell is converged to about 0.3% by its stress, with any steps made between relaxations in fixed cells.", "The space group and the ground state are the bulk crystal's, as are the sizes of the errors in the later notes, though their warnings about the method hold for the layer too.", "The remaining notes are on the crystal's structure and ground state.", "The gap in r²SCAN+rVV10 is typically 20 to 30% too narrow, by our tests."], "caution": "Some of these results are doubtful; see the notes after them.", "values": {"exfoliation_energy_meV_per_Å2": 25.1, "exfoliation_energy_meV_per_atom": 96, "layer_band_gap_eV": 1.82, "layer_gap_is_direct": true, "layer_valence_top_at": "k = (0, 0.5)", "layer_conduction_bottom_at": "k = (0, 0.5)", "layer_band_gap_hse06_eV": 2.4, "layer_band_gap_with_spin_orbit_eV": 1.81, "layer_ionisation_energy_eV": 5.56, "layer_electron_affinity_eV": 3.74, "layer_magnetic_order": "none", "layer_thickness_between_outermost_nuclei_Å": 3.94, "layer_strain_when_freed_percent": {"least": 0.0, "greatest": 1.2}, "layer_spacing_in_the_crystal_Å": 5.91, "shortest_contact_between_layers_Å": 3.2}, "structure": {"free_layer": {"layer_group_in_its_standard_setting": "c2/m11", "cell": {"a": 3.713, "b": 7.503, "gamma": 104.33}, "columns": ["element", "x", "y", "height_Å"], "atoms": [["Hg", 0.0, 0.0, 0.0], ["As", 0.7028, 0.4056, -1.394], ["As", 0.2972, 0.5944, 1.394], ["S", 0.0905, 0.1809, -1.969], ["S", 0.3321, 0.6642, -0.774], ["S", 0.6679, 0.3358, 0.774], ["S", 0.9095, 0.819, 1.969]], "relaxed_in": "r²SCAN+rVV10"}, "bulk_crystal": {"cell": {"a": 14.369, "b": 3.712, "c": 13.481, "beta": 118.66}, "sites": [["Hg", "2a", 0, 0, 0], ["Hg", "2c", 0, 0, 0.5], ["As", "4i", 0.2374, 0, 0.3805], ["As", "4i", 0.3468, 0, 0.1217], ["S", "4i", 0.0149, 0, 0.8322], ["S", "4i", 0.1657, 0, 0.6658], ["S", "4i", 0.3018, 0, 0.9361], ["S", "4i", 0.3609, 0, 0.5658]], "relaxed_in": "r²SCAN+rVV10", "starting_structure": "a guess, made by putting other elements into another crystal's structure, and relaxing or resizing it with learned potentials"}}, "ground_state": {"method": "r²SCAN+rVV10", "program": "dft", "energy_above_hull_meV_per_atom": 59, "magnetic_order": "none"}, "notes_on_the_results": {"notes": ["Where the edges lie is less sure than the gap, since other valleys may come close.", "In HSE06, by the DFT code, at the same positions and without spin–orbit coupling, the layer's gap is 2.40 eV, direct or nearly so. The crystal's gap in HSE06 is 1.98 eV.", "In the DFT code's r²SCAN+rVV10, the layer's gap is 1.81 eV with spin–orbit coupling and 1.82 eV without."]}, "run_times": {"this_property": ["r²SCAN+rVV10 single point, 6 runs: from 11 s (7 atoms, 24 k-points, cell with vacuum) to 38 s (14 atoms, 54 k-points) on 4 vCPUs (Intel Xeon), summing to 1.9 min.", "r²SCAN+rVV10 single point (14 atoms, 54 k-points): 12 s on 16 vCPUs (Intel Xeon).", "r²SCAN+rVV10 relaxation in a fixed cell, 5 runs (7 atoms, 18 k-points, cell with vacuum): from 20 s (6 steps) to 24 s (8 steps) on 4 vCPUs (Intel Xeon), summing to 1.9 min.", "r²SCAN+rVV10 relaxation in a fixed cell, 4 runs (7 atoms, 18 k-points, cell with vacuum): from 9 s (5 steps) to 19 s (6 steps) on 16 vCPUs (Intel Xeon), summing to 54 s.", "r²SCAN+rVV10 single point with band energies, 2 runs (7 atoms, 18 k-points, bands at 64 k-points, cell with vacuum): 10 to 22 s each on 16 vCPUs (Intel Xeon).", "r²SCAN+rVV10 single point with band energies, 2 runs (7 atoms, 18 k-points, bands at 12 k-points, cell with vacuum): 17 s each on 4 vCPUs (Intel Xeon).", "HSE06 single point with band energies, 2 runs: 23 s (7 atoms, 20 k-points, bands at 1 k-point) and 47 s (14 atoms, 54 k-points, bands at 4 k-points) on 16 vCPUs (Intel Xeon).", "r²SCAN+rVV10+SOC single point with band energies (7 atoms, 24 k-points, bands at 10 k-points, cell with vacuum): 10 s on 16 vCPUs (Intel Xeon).", "Together these used 65 vCPU-minutes."]}}